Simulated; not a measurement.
{"material": "amorphous Hf₇₆Al₁₃La₁₁ oxynitride with 34% N", "family": "amorphous high-κ oxides", "design": {"base": "Hf", "second": "Al", "second_percent": 13, "third": "La", "third_percent": 11, "fourth": null, "fourth_percent": 0, "nitrogen": 34}, "nominal_atomic_percent": {"Al": 4.99, "Hf": 29.15, "La": 4.22, "N": 20.96, "O": 40.68}, "method": "One cell of this glass, which learned potentials quenched from the melt and DFT then relaxed. One cell's values scatter about the glass's. Springs kept the hot anions from pairing. So fast a quench leaves more disorder than a real glass has, and the composition may really crystallise or unmix. VASP then calculated the cells in r²SCAN+rVV10 at one k-point, without spin. A cell counts as relaxed if no force is over 0.15 eV/Å. A learned potential proposes how the ions follow a strain or a field, and directions in which it slides are pinned. That can leave one cell's modulus a fifth too high. The moduli are Voigt's averages, an upper bound. Neighbours are counted within 1.32 times the cation's usual distance to its three nearest anions, and their means are over the cations. The mean bond length averages each kind of bond's median. The formation energy is from the elements' crystals and molecules, whose runs had their own cutoff and k-meshes, with no correction. The electrons' responses are plain r²SCAN's. The spectrum is of independent electrons on a finer mesh, with the empty bands raised by HSE06's shift. Tauc's line is fitted where α is 30,000 to 200,000 per cm, and no gap is given where it ends well below the cells' lowest transitions. The index is at 633 nm, from ε∞ in a finite field, with that spectrum's dispersion.", "check_against_measurements": {"summary": "Against measurements on dense films and bulk glasses of oxides and oxynitrides, this method's mean error, and its root-mean-square error in a change, were: density 1% low and 5% (45 cases); Young's modulus 18% low and 21% (29 cases); index 1% high and 3% (34 cases); dielectric constant κ 3% low and 37% (76 cases); Tauc gap 13% low and 23% (31 cases, and 1 with no value). Over amorphous materials of all sorts, they were 1% high and 2% for 50 bond lengths, and 1% high and 13% for 53 coordination numbers. No formation energy or thermal conductivity was compared.", "properties": {"density": {"bar": "met", "least_change_taken_as_resolved": "12%"}, "Young's modulus": {"bar": "missed, with an error in a change of 21% (23% among films), against a bar of 11% and 64% for predicting no change", "least_change_taken_as_resolved": "26%"}, "refractive index": {"bar": "missed, with an error in a change of 4.1% among films, against a bar of 3.5% and 19% for predicting no change", "least_change_taken_as_resolved": "7%"}, "dielectric constant κ": {"bar": "missed, with an error in a change of 37% (45% among films), against a bar of 15% and 90% for predicting no change", "least_change_taken_as_resolved": "57%"}, "Tauc gap": {"bar": "missed, with an error in a change of 23%, against a bar of 9% and 39% for predicting no change", "least_change_taken_as_resolved": "26%"}, "mean bond length": {"bar": "missed, with an error in a change of 2.7% among films, against a bar of 2% and 22% for predicting no change", "least_change_taken_as_resolved": "4%"}, "mean coordination number": {"bar": "missed, with an error in a change of 13% (15% among films), against a bar of 10% and 69% for predicting no change", "least_change_taken_as_resolved": "17%"}}}, "atoms_in_the_cell": {"Al": 5, "Hf": 29, "La": 4, "N": 21, "O": 40}, "density_g_per_cm3": 8.87, "youngs_modulus_gpa": 131.754, "mean_coordination": 5.921, "mean_bond_length_angstrom": 2.163, "formation_energy_ev_per_atom": -2.927, "static_dielectric_constant": 22.303, "refractive_index": 2.309, "tauc_gap_ev": 3.829, "bulk_modulus_gpa": 131.776, "shear_modulus_gpa": 49.407, "electronic_dielectric_constant": 5.072, "hse06_gap_between_levels_at_gamma_ev": 3.769, "failures": [], "structure_from_the_learned_potential": {"cubic_cell_side_angstrom": 10.858, "positions_angstrom": {"Al": [[6.939, 4.512, 6.651], [0.216, 0.387, 5.837], [9.796, 9.469, 0.901], [6.191, 2.201, 9.895], [4.422, 0.516, 3.898]], "Hf": [[2.361, 2.735, 4.487], [4.274, 0.004, 9.644], [0.06, 9.057, 3.779], [5.983, 5.101, 9.856], [10.054, 1.135, 2.464], [9.061, 2.258, 9.653], [5.255, 7.95, 8.53], [2.495, 6.239, 8.037], [6.922, 10.567, 0.48], [4.379, 8.508, 2.582], [2.105, 0.348, 1.565], [1.031, 3.618, 0.175], [2.626, 5.902, 2.695], [5.11, 7.243, 5.289], [8.916, 9.956, 8.669], [0.382, 6.042, 5.051], [0.423, 8.566, 7.171], [1.121, 0.35, 9.042], [3.325, 9.74, 6.199], [8.322, 7.606, 6.489], [5.741, 3.097, 4.312], [4.01, 2.843, 1.098], [6.889, 7.453, 0.549], [1.92, 8.225, 10.547], [10.017, 6.671, 2.096], [4.079, 3.347, 7.896], [7.446, 5.851, 3.538], [8.573, 3.908, 1.512], [0.836, 3.368, 7.834]], "La": [[9.503, 3.344, 5.333], [7.58, 9.781, 3.731], [6.466, 0.787, 6.837], [9.978, 6.262, 9.436]], "N": [[4.707, 9.187, 4.612], [4.323, 6.604, 3.478], [1.753, 4.64, 4.111], [0.387, 10.25, 1.958], [6.187, 9.019, 1.823], [5.323, 1.088, 0.335], [7.646, 0.801, 9.375], [8.45, 0.144, 1.727], [1.2, 4.724, 9.353], [9.319, 8.501, 2.625], [2.376, 2.018, 0.446], [9.433, 8.077, 8.112], [8.086, 6.08, 1.513], [2.447, 10.233, 10.501], [1.02, 7.446, 8.845], [9.394, 5.506, 3.874], [6.835, 6.881, 9.431], [10.098, 7.973, 5.42], [7.568, 3.5, 10.542], [4.082, 2.4, 3.196], [10.509, 10.74, 7.517]], "O": [[6.323, 7.492, 6.903], [2.447, 1.921, 8.238], [10.443, 4.923, 0.967], [4.476, 3.006, 5.934], [7.796, 9.812, 6.832], [7.127, 7.57, 4.527], [8.283, 9.031, 10.665], [9.076, 2.737, 3.15], [7.275, 2.942, 5.769], [1.272, 1.729, 3.086], [5.579, 9.39, 10.022], [2.106, 9.847, 7.826], [2.51, 4.331, 7.049], [5.464, 6.024, 0.685], [4.404, 5.413, 8.467], [10.005, 2.462, 0.762], [0.944, 7.175, 3.253], [2.815, 7.706, 1.464], [1.59, 7.051, 6.295], [0.301, 2.183, 9.518], [0.005, 4.797, 6.543], [3.393, 0.689, 5.326], [4.763, 9.986, 7.695], [4.754, 3.439, 10.15], [10.398, 10.395, 10.161], [9.487, 3.042, 7.888], [3.842, 7.631, 6.861], [6.822, 3.998, 2.809], [1.311, 9.847, 5.37], [5.08, 1.557, 8.538], [8.292, 5.589, 6.749], [9.953, 0.165, 4.418], [6.098, 0.996, 4.33], [0.786, 2.085, 5.846], [2.698, 4.528, 1.211], [10.791, 7.77, 0.448], [3.513, 7.52, 9.521], [3.62, 10.457, 2.592], [6.069, 5.146, 5.172], [6.258, 3.781, 8.074]]}}, "structure_relaxed_by_dft": {"cubic_cell_side_angstrom": 10.839, "positions_angstrom": {"Al": [[6.92, 4.49, 6.636], [0.23, 0.391, 5.833], [9.755, 9.488, 0.909], [6.161, 2.177, 9.823], [4.43, 0.454, 3.923]], "Hf": [[2.385, 2.733, 4.51], [4.251, 10.78, 9.595], [0.076, 9.054, 3.767], [6.003, 5.067, 9.838], [10.044, 1.159, 2.469], [9.057, 2.202, 9.664], [5.244, 7.869, 8.518], [2.477, 6.242, 8.038], [6.895, 10.544, 0.483], [4.382, 8.497, 2.569], [2.107, 0.37, 1.6], [1.035, 3.64, 0.182], [2.642, 5.895, 2.671], [5.11, 7.223, 5.277], [8.872, 9.939, 8.641], [0.4, 6.037, 5.033], [0.425, 8.569, 7.149], [1.117, 0.385, 9.053], [3.336, 9.7, 6.218], [8.306, 7.577, 6.467], [5.726, 3.074, 4.279], [4.012, 2.83, 1.081], [6.881, 7.445, 0.541], [1.891, 8.219, 10.543], [10.008, 6.668, 2.078], [4.069, 3.352, 7.88], [7.428, 5.84, 3.527], [8.541, 3.891, 1.511], [0.836, 3.376, 7.827]], "La": [[9.489, 3.338, 5.346], [7.574, 9.779, 3.771], [6.435, 0.795, 6.825], [9.898, 6.226, 9.385]], "N": [[4.738, 9.181, 4.595], [4.347, 6.586, 3.457], [1.777, 4.638, 4.1], [0.382, 10.246, 1.939], [6.196, 9.009, 1.833], [5.277, 1.063, 0.288], [7.579, 0.793, 9.302], [8.431, 0.16, 1.718], [1.203, 4.758, 9.335], [9.316, 8.5, 2.618], [2.354, 2.026, 0.464], [9.422, 8.072, 8.077], [8.076, 6.071, 1.511], [2.418, 10.222, 10.5], [0.997, 7.463, 8.825], [9.386, 5.495, 3.872], [6.889, 6.837, 9.408], [10.092, 7.964, 5.394], [7.546, 3.455, 10.532], [4.072, 2.353, 3.177], [10.503, 10.722, 7.521]], "O": [[6.313, 7.414, 6.897], [2.431, 1.943, 8.23], [10.402, 4.935, 0.933], [4.446, 3.022, 5.897], [7.773, 9.776, 6.78], [7.131, 7.554, 4.536], [8.272, 9.028, 10.633], [9.042, 2.739, 3.163], [7.261, 2.922, 5.749], [1.254, 1.72, 3.12], [5.567, 9.309, 10.025], [2.145, 9.873, 7.851], [2.511, 4.349, 7.054], [5.448, 6.031, 0.662], [4.446, 5.46, 8.436], [9.991, 2.472, 0.78], [0.946, 7.161, 3.246], [2.805, 7.687, 1.463], [1.59, 7.037, 6.303], [0.314, 2.226, 9.518], [0.013, 4.795, 6.532], [3.418, 0.67, 5.351], [4.803, 9.923, 7.688], [4.722, 3.43, 10.091], [10.308, 10.493, 10.143], [9.466, 3.043, 7.915], [3.835, 7.63, 6.831], [6.788, 3.989, 2.773], [1.321, 9.829, 5.38], [5.015, 1.533, 8.495], [8.283, 5.556, 6.755], [9.938, 0.167, 4.419], [6.104, 0.977, 4.317], [0.791, 2.088, 5.855], [2.704, 4.529, 1.189], [10.746, 7.789, 0.438], [3.478, 7.522, 9.505], [3.605, 10.416, 2.608], [6.073, 5.122, 5.15], [6.242, 3.733, 8.052]]}}, "run_times": ["melt and quench on the learned potential PET-MAD-S 1.6 (with VASP's single points, to correct its pressure), 6 runs (99 to 104 atoms): 6,214 to 6,660 s each on 4 vCPUs (AMD EPYC).", "r²SCAN+rVV10 relaxation in VASP, 6 runs (99 to 104 atoms): 515 to 2,769 s each on 16 vCPUs (AMD EPYC, Intel Xeon).", "r²SCAN response to a field in VASP, 4 runs (99 to 104 atoms): 2,716 to 4,007 s each on 16 vCPUs (AMD EPYC).", "r²SCAN+rVV10 force constants in VASP, 4 runs (99 to 104 atoms): 846 to 1,269 s each on 16 vCPUs (AMD EPYC, Intel Xeon).", "r²SCAN+rVV10 elastic constants in VASP, 6 runs (99 to 104 atoms): 1,096 to 4,616 s each on 16 vCPUs (AMD EPYC, Intel Xeon).", "HSE06 levels in VASP, 4 runs (99 to 104 atoms): 179 to 304 s each on 16 vCPUs (AMD EPYC, Intel Xeon).", "r²SCAN optical spectrum in VASP, 4 runs (99 to 104 atoms): 490 to 1,262 s each on 16 vCPUs (AMD EPYC)."]}